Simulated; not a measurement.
{"formula": "Co(NH3)2Cl2", "space_group": "C2/m", "property": "lattice thermal conductivity", "of": {"temperature_K": 300}, "method": {"name": "the phonons' Boltzmann equation with three-phonon, four-phonon and isotope scattering but none by spins, and wave-like tunnelling between branches, on forces from r²SCAN+U+rVV10", "program": "The DFT code, phono3py 4.13 and FourPhonon 1.3, with our own scripts for the force constants", "known_error": "In our tests near 300 K, some in PBEsol, crystals that were too anharmonic for this method or had imaginary modes came out at 0.3 to 4 times the measured value."}, "notes": ["The forces are those of the antiferromagnetic state that was calculated, at 0 K. Heat that the spins carry is left out, and so is their scattering of phonons. That scattering would lower the lattice's part, above all where the spins are disordered. In our test at 300 K, MnF₂, MnO and MnTe, and NiO and Fe₂O₃ with a U, came out at 0.7 to 1.4 times their measured conductivities, but Cr₂O₃ at 3.4 times.", "An element's sites are numbered in the order in which the structure lists them.", "Wavevectors q are in the reciprocal axes of the conventional cell.", "The remaining notes are on the crystal's structure and ground state.", "In our tests on oxides, the gap in r²SCAN with a U missed measured ones by 0.5 eV on average, and was about as often too wide as too narrow.", "r²SCAN+U+rVV10 can choose the wrong magnetic order, or give one to a crystal that really has none.", "With a U, an order of the d orbitals can distort a crystal far more than it really does."], "caution": "Some of these results are doubtful; see the notes after them.", "values": {"conductivity_W_per_m_K": null}, "structure": {"cell": {"a": 11.181, "b": 7.393, "c": 7.931, "beta": 134.55}, "sites": [["Co", "4i", 0.2461, 0, 0.495], ["N", "4i", 0.2326, 0, 0.22], ["N", "4i", 0.2352, 0, 0.747], ["H", "4i", 0.3471, 0, 0.276], ["H", "4i", 0.3502, 0, 0.9168], ["H", "8j", 0.1691, 0.1094, 0.1118], ["H", "8j", 0.1721, 0.1094, 0.7304], ["Cl", "8j", 0.0342, 0.259, 0.2827]], "relaxed_in": "r²SCAN+U+rVV10 (U = 2.3 eV on Co)", "starting_structure": "a measured one, of the deuterated compound, from the Crystallography Open Database"}, "ground_state": {"method": "r²SCAN+U+rVV10", "program": "dft", "energy_above_hull_meV_per_atom": 0, "magnetic_order": "antiferromagnetic"}, "notes_on_the_results": {"notes": ["The conductivity isn't settled, since the calculation gives its phonons a mean width of 91.9% of their frequencies, counting none as over 100%, which is too wide for the method, whose limit is 8%. That width may be the method's error, since the crystal has stiff bonds, with phonons up to 3523 cm⁻¹, and where such bonds swing, as in a molecular ion, this method can overstate four-phonon scattering. Without four-phonon scattering, whose calculated rates are unsure once they are so high, the mean width would be 6.7%. The fitted force constants give no imaginary phonon.", "Much of the heat would pass by tunnelling between modes, which this method overestimates in a crystal of weakly bound layers, chains or molecules. The solution itself came to 2.47 W/(m K), as a mean over directions. That and the figures below may be far off, and count as no values. In our tests, crystals that were too anharmonic mostly came out at 0.4 to 0.9 times their measured conductivities, but CuI at 4 times. The force constants were fitted to the forces in 36 randomly displaced supercells, with Born charges found by perturbation theory with PBEsol+U, on the crystal as relaxed in that, with a U of 3.32 eV on Co.", "By direction, the solution came to 2.28 W/(m K) along a, 2.93 along b and 1.02 along c, and its principal values are 1.02, 2.93 and 3.46. The lowest lies along c. The lowest isn't settled, since much of it is tunnelling between modes, which this method overestimates across weakly bound layers or chains. The middle principal value, 2.93, may be too high, since 100% of it is tunnelling between modes, which this method overestimates across weakly bound chains or molecules.", "The heat capacity is 2.13 MJ/(m³ K). In displacements as large as classical thermal motion's, the cubic forces are 17% of the harmonic ones. The strongest bonds set that figure, which says little of a loosely held atom. Over all the modes, most of which carry little heat, the phonons' widths are on average 91.9% of their frequencies, and would be 6.7% without four-phonon scattering. Four-phonon collisions make 89% of the scattering of those that carry the heat.", "Half of the heat is carried by phonons below 38 cm⁻¹, and nine tenths below 371, in a spectrum that reaches 3523 and whose widest gap runs from 1693 to 3393. Half is carried by free paths of over 0.21 nm, in modes that hold 0.30% of the heat capacity. Half is carried by phonons that are faster than 2.4 km/s, and half by those that live longer than 0.10 ps. These medians follow whichever modes still carry the heat, so more scattering can raise them.", "By frequency, in steps of 50 cm⁻¹ from zero, the shares of the heat are 66, 17, 1, 1, 4, 0, 0, 5 and 4%, with 2% above 450. By branch, counted from the lowest at each wavevector, the first 6 carry 26, 24, 32, 1, 1 and 0%, and the other 60 together 17%.", "These are the 8 modes with the largest shares of the heat on this mesh of 350 wavevectors, each with its number of equivalent wavevectors, its frequency, speed and lifetime, and their joint share: branch 3 at q = (1/5, 0, −1/5), ×2, 33 cm⁻¹, 3.7 km/s, 0.38 ps, 11.2%; branch 1 at q = (2/5, 0, −1/5), ×2, 18 cm⁻¹, 1.6 km/s, 1.5 ps, 7.0%; branch 3 at q = (1/5, 0, 0), ×2, 32 cm⁻¹, 3.6 km/s, 0.18 ps, 5.0%; branch 3 at q = (2/5, 0, −1/5), ×2, 50 cm⁻¹, 3.8 km/s, 0.17 ps, 4.1%; branch 1 at q = (3/5, 0, −1/5), ×2, 34 cm⁻¹, 2.5 km/s, 0.50 ps, 4.0%; branch 2 at q = (1/5, 1/7, 0), ×4, 24 cm⁻¹, 2.3 km/s, 0.17 ps, 3.0%; branch 3 at q = (0, 0, 1/5), ×2, 50 cm⁻¹, 3.9 km/s, 0.10 ps, 2.5%; branch 1 at q = (1/5, 0, −1/5), ×2, 21 cm⁻¹, 2.5 km/s, 0.18 ps, 2.3%. The modes nearest Γ also stand for the longer waves that the mesh misses, so their shares, and those of the lowest frequencies, depend on the mesh. The four-phonon rates are sampled at random, so the lifetime and share of a mode that is scattered mostly that way can be far off.", "It would be 37% higher without four-phonon scattering, the same with one isotope of each element, and the same by relaxation times, which treat every collision as resisting the flow. Tunnelling between modes gives 100% of it, or 2.5 W/(m K), which is left out of the shares of the heat above. In grains of 100 nm, whose walls scatter every phonon, it is 2.47 W/(m K), or 100% as much. That includes 2.5 W/(m K) of tunnelling, which was calculated again with the walls' scattering added to the modes' widths. Of the heat in those grains, tunnelling aside, half is carried below 39 cm⁻¹ and nine tenths below 371, and the lowest three branches carry 82%. Tunnelling isn't calculated again for the mean values without four-phonon scattering and with one isotope of each element, but is held at 2.5 W/(m K).", "By the fitted force constants, the lowest optical mode at Γ is 84 cm⁻¹, with 67% of its kinetic energy on Cl and 24% on N (12% on N1 and 11% on N2); and the lowest mode of the waves that double the cell, at q = (1, 0, 1/2), is 36 cm⁻¹, with 43% of its kinetic energy on Cl, 40% on Co and 14% on N. Under 40 cm⁻¹ the fit can be off by tens of cm⁻¹, and can hide a weak instability. A mode can be low because its atoms are heavy, so these shares needn't show which atom is held most loosely.", "At 300 K its phonons are strongly damped. Heat then also shifts their frequencies, which is left out, and can change the value by a third or more. The widths and the four-phonon share may be too high, and the conductivity too low, since the crystal has stiff bonds, with phonons up to 3523 cm⁻¹, and where such bonds swing, as in a molecular ion, this method can overstate four-phonon scattering. Hydrogen's zero-point motion is large, and its effect on the force constants is left out. In our test, r²SCAN gave LiH 1.5 times its measured conductivity, and NaH 3 times a pressed pellet's.", "In its harmonic spectrum, by frozen waves, a mode at Γ or on the zone's boundary is too soft, beside the calculation's noise, to be sure of its frequency or that it's real.", "The remaining notes are on the crystal's structure and ground state.", "The crystal's structure is within 0.1 Å of space group Imma.", "The crystal's relaxation began in space group Imma with 22 atoms in the primitive cell, and didn't keep that symmetry.", "The lowest calculated mixture of competing phases rests on the fitted energy of Co, with which that metal's compounds are usually off by 0.1 eV for each of its atoms, and seldom by over 0.3. Alloys and other metal-rich compounds of Co are left out in r²SCAN+U+rVV10, and one of them might lower the mixture."]}, "run_times": {"this_property": ["Drawing of randomly displaced supercells: 3 s on 4 vCPUs (AMD EPYC).", "r²SCAN+U+rVV10 single point, 40 runs (spin-polarised): from 26 s (132 atoms, 4 k-points) to 6.1 min (176 atoms, 4 k-points) on 16 vCPUs (AMD EPYC), summing to 60 min.", "PBEsol+U single point, 2 runs (44 atoms, 3×3×3 k-mesh, spin-polarised): 9 s each on 16 vCPUs (AMD EPYC).", "PBEsol+U search for the lowest filling of the orbitals (44 atoms, 8 k-points, spin-polarised, light settings): 2.4 min on 4 vCPUs (AMD EPYC).", "PBEsol+U relaxation, 2 runs (44 atoms, spin-polarised): 23 s (90 k-points, 2 steps) and 26 s (3×3×3 k-mesh, 8 steps) on 16 vCPUs (AMD EPYC).", "PBEsol+U single point with band energies, 3 runs (44 atoms, 90 k-points, spin-polarised): from 12 s (bands at 23 k-points) to 32 s (bands at 66 k-points) on 16 vCPUs (AMD EPYC), summing to 69 s.", "PBEsol+U DFPT permittivity and Born charges with their ground state (44 atoms, 36 k-points, 144-point k-mesh for the field's response in a reduced basis, spin-polarised): 5.2 min on 16 vCPUs (AMD EPYC).", "phono3py and FourPhonon, phonon Boltzmann transport with three-phonon scattering and randomly sampled four-phonon processes, after a fit of force constants to given forces (22 atoms, 350 three-phonon q-points): 6.9 min on 16 vCPUs (Intel Xeon).", "Together these used 20 vCPU-hours."]}}